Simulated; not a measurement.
{"formula": "CuFeS4", "space_group": "P2/m", "property": "a calculation that gave no result", "of": {"calculation": "the spins' linear response", "settings": {"transition": "Curie", "functional": "r2SCAN"}}, "method": {"name": "the spins' linear response, for the crystal as relaxed in r²SCAN", "program": "dft"}, "caution": "The crystal's structure or ground state is in some doubt; see the notes after the results.", "structure": {"cell": {"a": 4.578, "b": 3.486, "c": 5.607, "beta": 90.16}, "sites": [["Cu", "1a", 0, 0, 0], ["Fe", "1h", 0.5, 0.5, 0.5], ["S", "2m", 0.1977, 0, 0.3987], ["S", "2n", 0.3305, 0.5, 0.8773]], "relaxed_in": "r²SCAN", "starting_structure": "a calculated one from the Open Quantum Materials Database"}, "ground_state": {"method": "r²SCAN", "program": "dft", "energy_above_hull_meV_per_atom": 60, "magnetic_order": "ferromagnetic", "kind_of_order_is_decided_in_this_method": false}, "notes_on_the_results": {"notes": ["The calculation in r²SCAN gave no ordering temperature. In this calculation the moments die, so there is nothing to couple.", "The remaining notes are on the crystal's structure and ground state.", "The magnetic order is undecided, since the lowest states are too close to rank with confidence. DFT often gives a metal weak moments that the real one lacks, so this one's may not be real."]}, "run_times": {"this_calculation": ["r²SCAN single point (6 atoms, 168 k-points, spin-polarised, light settings): 19 s on 4 vCPUs (Intel Xeon)."]}}